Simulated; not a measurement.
{"formula": "NaCuThSe3", "space_group": "Cmcm", "property": "spin–orbit splittings at the band edges", "method": {"name": "r²SCAN with spin–orbit coupling", "program": "dft", "known_error": "In our tests on 11 semiconductors with no atom heavier than tellurium, r²SCAN's split-off energies were typically 5% under the measured ones (in Carrier and Wei, arXiv:cond-mat/0403409), while its gaps are usually too narrow, and its spin splittings have had only one test against measurement (Sakano et al., arXiv:1205.3005)."}, "notes": ["The bands, and so the gap, were made self-consistent with spin–orbit coupling, with no atom moved.", "The crystal has an inversion, which with time reversal keeps every level twofold, so no band's spins are split.", "Coordinates of k are in the reciprocal axes of the conventional cell.", "The remaining notes are on the crystal's structure and ground state.", "r²SCAN+rVV10 puts Cu's and Ag's filled d levels too high, so such a compound's gap is typically 0.6 to 1.1 eV too narrow, and can close."], "values": {"r²SCAN_gap_without_the_coupling_eV": 1.86, "r²SCAN_gap_with_the_coupling_eV": 1.82, "valence_top_at": "Γ", "conduction_bottom_at": "zone-boundary point k = (0, 1, 0)", "valence_spin_splitting_meV": 0, "valence_spin_splitting_coefficient_α_eV_Å": 0, "conduction_spin_splitting_meV": 0, "conduction_spin_splitting_coefficient_α_eV_Å": 0}, "structure": {"cell": {"a": 4.124, "b": 13.256, "c": 10.876}, "sites": [["Na", "4c", 0, 0.2463, 0.25], ["Cu", "4c", 0, 0.526, 0.25], ["Th", "4a", 0, 0, 0], ["Se", "4c", 0, 0.9176, 0.25], ["Se", "8f", 0, 0.3596, 0.5756]], "relaxed_in": "r²SCAN+rVV10", "starting_structure": "a calculated one from the Alexandria database"}, "ground_state": {"method": "r²SCAN+rVV10", "program": "dft", "energy_above_hull_meV_per_atom": 2, "magnetic_order": "none"}, "notes_on_the_results": {"notes": ["Without the coupling, neither edge is a threefold level that lies clear of the other bands, so no split-off energy is given."]}, "run_times": {"this_property": ["r²SCAN single point, 2 runs (12 atoms): 19 s (48 k-points) and 32 s (144 k-points) on 4 vCPUs (Intel Xeon).", "r²SCAN single point with band energies, 2 runs (12 atoms, 48 k-points): 18 s (bands at 11 k-points) and 1.8 min (bands at 52 k-points) on 4 vCPUs (Intel Xeon).", "r²SCAN+SOC single point with band energies (12 atoms, 48 k-points, with a search for the band edges over many further k-points): 31 s on 16 vCPUs (Intel Xeon).", "Together these used 20 vCPU-minutes."]}}